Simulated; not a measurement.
{"formula": "Sc5Pb3", "space_group": "P6_3/mcm", "property": "relaxed structure and ground state", "method": {"name": "RPBE", "program": "dft", "in_general": "The crystal is relaxed with density functional theory in a plane-wave PAW code, using RPBE, a GGA functional, with spin. DFT starts from a learned potential's guess (PET-MAD or PET-OMat) where that lies near the starting structure, and from the starting structure too where the guess goes far. A few collinear magnetic orders are tried wherever a moment survives, and the relaxation keeps the starting symmetry unless such an order lowers it. All this is at 0 K, for perfectly ordered crystals, without zero-point energy, spin–orbit coupling, a Hubbard U or long-range dispersion forces."}, "structure": {"cell": {"a": 8.647, "c": 6.27}, "sites": [["Sc", "4d", "1/3", "2/3", 0], ["Sc", "6g", 0.2344, 0, 0.25], ["Pb", "6g", 0.6062, 0, 0.25]], "relaxed_in": "RPBE", "starting_structure": "a measured one from the Crystallography Open Database", "before_relaxation": {"space_group": "P6_3/mcm", "cell": {"a": 8.467, "c": 6.158}, "sites": [["Sc", "4d", "1/3", "2/3", 0], ["Sc", "6g", 0.24, 0, 0.25], ["Pb", "6g", 0.606, 0, 0.25]]}}, "values": {"volume_Å3_per_atom": 25.37, "density_g_per_cm3": 6.92, "formation_energy_eV_per_atom": -0.437, "band_gap_eV": 0.0, "magnetic_order": "none"}, "measured": ["Measured at an unlisted temperature: a = 8.467 Å and c = 6.158 Å (Jeitschko and Parthé, Acta Crystallographica 19, 275, 1965; COD 2310215). The relaxed volume is 6.2% larger. In the measured cell, the relaxed fractional coordinates put every atom within 0.05 Å of its measured place."], "notes_on_the_results": {"notes": ["Relaxed Sc₅Pb₃: space group P6_3/mcm, 16 atoms in the primitive cell, 25.37 Å³ per atom, 6.92 g/cm³", "Neighbours: Sc1 has 6 Pb at 3.09 Å and 8 Sc (2 at 3.13 and 6 at 3.74 Å). Sc2 has 5 Pb (2 at 2.97, 1 at 3.21 and 2 at 3.42 Å) and 10 Sc (2 at 3.51, 4 at 3.73 and 4 at 3.74 Å). Pb has 9 Sc at 2.97 to 3.42 Å and 2 Pb at 3.63 Å.", "Formation energy: −0.437 eV per atom, from hcp Sc (space group P6_3/mmc, ferromagnetic in RPBE, unlike the real metal) and fcc Pb (space group Fm-3m).", "Magnetism: no moments. No lower state came from starting with parallel or opposed spins.", "Band gap (RPBE): none, so it is a metal. The density of states at the Fermi level, averaged over about 0.1 eV, is 0.73 per eV per atom."]}, "run_times": {"this_calculation": ["The learned potential PET-MAD, first guess at the structure, which DFT may not use (16 atoms): 13 s on 4 vCPUs (AMD EPYC).", "RPBE single point, 9 runs (16 atoms): from 8 s (96 k-points, light settings) to 43 s (288 k-points) on 4 vCPUs, summing to 3.7 min.", "RPBE single point, 2 runs (32 atoms, 48 k-points, spin-polarised, light settings): 21 to 22 s each on 16 vCPUs (AMD EPYC).", "RPBE relaxation (16 atoms, 150 k-points, 6 steps): 10 s on 16 vCPUs (AMD EPYC).", "RPBE single point with band energies (16 atoms, 175 k-points, bands at 78 k-points): 10 s on 16 vCPUs (AMD EPYC).", "Together these used 32 vCPU-minutes."]}}